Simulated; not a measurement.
{"material": "Ba₀.₅Sr₀.₅HfO₃/SrSnO₃ on Ba₀.₅Sr₀.₅HfO₃(001)", "family": "junctions of perovskite oxides", "design": {"substrate": "Ba0.5Sr0.5HfO3", "face": "001", "first": "Ba0.5Sr0.5HfO3", "second": "SrSnO3"}, "junction": "Ba₀.₅Sr₀.₅HfO₃/SrSnO₃ on Ba₀.₅Sr₀.₅HfO₃(001)", "structure": "perovskite", "substrate": "Ba₀.₅Sr₀.₅HfO₃", "face": "(001)", "method": {"program": "dft", "version": "0.2.0 for most permittivities and relaxations of superlattices", "settings": "PAW at 520 eV. Each layer is relaxed in r²SCAN as a strained bulk crystal. Its band edges are those of a dielectric-dependent hybrid, which is PBE0 with its share of exact exchange set once to the inverse of the layer's electronic permittivity in r²SCAN. r²SCAN adds the shifts from a finer k-mesh and from spin–orbit coupling. The potentials at the atoms of an r²SCAN superlattice line up the two layers, whose middles are held while the interfaces relax, and the barriers are the mean of its two interfaces'."}, "check_against_measurements": {"summary": "The barrier for holes was compared with five measured junctions (Schafranek et al., 2011; Treske et al., 2015; Baniecki et al., 2017; Kim et al., 2019; Hoffmann et al., 2026), which are too few for a verdict. Two of the five are photoemission values that their authors think 0.3 and 0.4 eV too small, and two more junctions were left out since laboratories disagree. Its mean error was 0.58 eV in a value, more than the measured values' mean size of 0.34 eV, and 0.43 eV in a change between two junctions, which beats predicting no change (0.73 eV) only through one of the five. Two barriers calculated as 1.1 eV were measured as 0.16 and 0.30 eV, and one calculated as −0.54 eV as 0.15 eV. HSE06, which hadn't been chosen beforehand, did better on the same five, with 0.37 eV in a value and 0.16 eV in a change. The barrier for electrons did worse than predicting no change, with a mean error of 1.2 eV on six junctions, whose values were derived from valence offsets and gaps, or from tunnelling fits that their authors call underestimates (Kim et al., 2017 and 2019; Cho et al., 2021). Alloys and the gaps are unchecked.", "properties": {"barrier for holes": {"bar": "missed, with too few cases, an error in a change of 0.43 eV, against a bar of 0.35 and 0.73 for predicting no change, and an error in a value of 0.58 eV, against a bar of 0.17", "least_change_taken_as_resolved": "0.75 eV"}}, "failed": {"barrier for electrons": "an error in a change of 0.83 eV, against a bar of 0.13 and 0.27 for predicting no change"}}, "warnings": "An alloy is one small ordered cell, the interfaces are undoped, and the atoms don't vibrate. Whether a layer could be grown, or would relax its strain, separate or take another structure, is untested. Each bulk layer keeps a centre of inversion, so a ferroelectric is calculated unpolarised. The superlattice's free planes can polarise. In five junctions with a titanate, barring their moves in the plane changed the r²SCAN line-up by up to 0.05 eV. Relaxed in the DFT code's r²SCAN, eleven alloys' lattice constants lay from 0.1% below to 0.8% above the interpolated ones, so an alloy's strains can be out by that much. Two B cations in equal amounts are in rock-salt order, whose gap may be far from a random alloy's. The layers share an AO plane at one interface and a BO₂ plane at the other, and the barriers are the mean of the two. Those planes leave no charge even where the cations' valences differ, so any electron gas is left out.", "definitions": "The barrier for electrons is the second layer's conduction edge less the first's, and that for holes is the first's valence edge less the second's. Of the four methods, the last is the result, and the only one that the check against measurements speaks of. The substrate only sets the lattice in the plane. Strain is positive under tension, against a lattice that in an alloy is interpolated linearly between calculated ones.", "barriers_from_the_first_layer_into_the_second_eV": {"r²SCAN": {"electrons": -2.054, "holes": -0.013}, "HSE06": {"electrons": -2.268, "holes": 0.082}, "dielectric-dependent hybrid": {"electrons": -2.278, "holes": 0.139}, "that hybrid with spin–orbit coupling": {"electrons": -2.214, "holes": 0.137}}, "calculated_alignment": "staggered (type II)", "layers": [{"material": "Ba₀.₅Sr₀.₅HfO₃", "is_an_ordered_model_of_an_alloy": true, "strains_along_the_cell_vectors_in_the_plane_percent": [0.0, 0.0], "principal_strains_in_the_plane_percent": [0.0, 0.0], "strain_along_the_growth_percent": 0.06, "mean_bonds_A": {"Hf–O": 2.083}, "mean_B_O_B_angles_degrees": {"in the plane": 167.6, "across the plane": 164.3}, "electronic_permittivity_r2scan": 4.21, "share_of_exact_exchange": 0.237, "orbitals_of_the_edges_r2scan": {"valence": {"O 2p": 0.997}, "conduction": {"O 2p": 0.016, "Hf 5d": 0.984}}, "gap_eV": {"r²SCAN": 4.418, "HSE06": 5.423, "dielectric-dependent hybrid": 6.058, "that hybrid with spin–orbit coupling": 6.0}, "structure_before_relaxing_A": {"symbols": ["O", "O", "O", "O", "O", "O", "O", "O", "O", "O", "O", "O", "Hf", "Hf", "Hf", "Hf", "Ba", "Sr", "Ba", "Sr"], "cell": [[5.844, 0.0, 0.0], [0.0, 5.844, 0.0], [0.0, 0.0, 8.264]], "positions": [[1.3149, 1.6071, -0.206617], [4.2369, 1.3149, 0.206617], [1.6071, 4.5291, -0.206617], [4.5291, 4.2369, 0.206617], [0.292177, 0.0, 2.066], [2.629823, 2.922, 2.066], [1.3149, 1.6071, 4.338617], [4.2369, 1.3149, 3.925383], [1.6071, 4.5291, 4.338617], [4.5291, 4.2369, 3.925383], [-0.292177, 0.0, 6.198], [3.214177, 2.922, 6.198], [0.0, 0.0, 0.0], [2.922, 2.922, 0.0], [0.0, 0.0, 4.132], [2.922, 2.922, 4.132], [2.922, 0.0, 2.066], [0.0, 2.922, 2.066], [2.922, 0.0, 6.198], [0.0, 2.922, 6.198]]}, "structure_after_relaxing_A": {"symbols": ["O", "O", "O", "O", "O", "O", "O", "O", "O", "O", "O", "O", "Hf", "Hf", "Hf", "Hf", "Ba", "Sr", "Ba", "Sr"], "cell": [[5.844, 0.0, 0.0], [0.0, 5.844, 0.0], [0.0, 0.0, 8.269036]], "positions": [[1.339058, 1.582951, 7.994732], [4.294497, 1.372496, 0.001668], [1.549503, 4.471504, 8.267368], [4.504942, 4.261049, 0.274304], [0.161336, 0.234651, 2.067259], [2.685296, 2.762743, 2.067259], [1.339058, 1.582951, 4.408822], [4.294497, 1.372496, 4.13285], [1.549503, 4.471504, 4.136186], [4.504942, 4.261049, 3.860214], [5.682664, -0.234651, 6.201777], [3.158704, 3.081257, 6.201777], [-0.0, -0.0, 0.0], [2.922, 2.922, 0.0], [-0.0, -0.0, 4.134518], [2.922, 2.922, 4.134518], [2.949366, -0.027577, 2.067259], [0.038569, 2.882416, 2.067259], [2.894634, 0.027577, 6.201777], [-0.038569, 2.961584, 6.201777]]}}, {"material": "SrSnO₃", "is_an_ordered_model_of_an_alloy": false, "strains_along_the_cell_vectors_in_the_plane_percent": [2.11, 2.11], "principal_strains_in_the_plane_percent": [2.11, 2.11], "strain_along_the_growth_percent": -1.54, "mean_bonds_A": {"Sn–O": 2.079}, "mean_B_O_B_angles_degrees": {"in the plane": 159.9, "across the plane": 155.2}, "electronic_permittivity_r2scan": 4.07, "share_of_exact_exchange": 0.246, "orbitals_of_the_edges_r2scan": {"valence": {"O 2p": 0.992, "Sr 4p": 0.005}, "conduction": {"O 2s": 0.223, "O 2p": 0.232, "Sn 5s": 0.447, "Sr 4s": 0.007, "Sr 5s": 0.091}}, "gap_eV": {"r²SCAN": 2.35, "HSE06": 3.237, "dielectric-dependent hybrid": 3.918, "that hybrid with spin–orbit coupling": 3.923}, "structure_before_relaxing_A": {"symbols": ["O", "O", "O", "O", "O", "O", "O", "O", "O", "O", "O", "O", "Sn", "Sn", "Sn", "Sn", "Sr", "Sr", "Sr", "Sr"], "cell": [[5.844, 0.0, 0.0], [0.0, 5.844, 0.0], [0.0, 0.0, 7.993028]], "positions": [[1.3149, 1.6071, -0.199814], [4.2369, 1.3149, 0.199814], [1.6071, 4.5291, -0.199814], [4.5291, 4.2369, 0.199814], [0.292216, 0.0, 1.998257], [2.629784, 2.922, 1.998257], [1.3149, 1.6071, 4.196328], [4.2369, 1.3149, 3.796699], [1.6071, 4.5291, 4.196328], [4.5291, 4.2369, 3.796699], [-0.292216, 0.0, 5.994771], [3.214216, 2.922, 5.994771], [0.0, 0.0, 0.0], [2.922, 2.922, 0.0], [0.0, 0.0, 3.996514], [2.922, 2.922, 3.996514], [2.922, 0.0, 1.998257], [0.0, 2.922, 1.998257], [2.922, 0.0, 5.994771], [0.0, 2.922, 5.994771]]}, "structure_after_relaxing_A": {"symbols": ["O", "O", "O", "O", "O", "O", "O", "O", "O", "O", "O", "O", "Sn", "Sn", "Sn", "Sn", "Sr", "Sr", "Sr", "Sr"], "cell": [[5.844, 0.0, 0.0], [0.0, 5.844, 0.0], [0.0, 0.0, 7.969591]], "positions": [[1.310072, 1.609363, 7.671844], [4.232072, 1.312637, 0.297747], [1.611928, 4.531363, 7.671844], [4.533928, 4.234637, 0.297747], [0.427445, 0.092458, 1.992398], [2.494555, 3.014458, 1.992398], [1.310072, 1.609363, 4.282543], [4.232072, 1.312637, 3.687048], [1.611928, 4.531363, 4.282543], [4.533928, 4.234637, 3.687048], [5.416555, -0.092458, 5.977193], [3.349445, 2.829542, 5.977193], [0.0, 0.0, -0.0], [2.922, 2.922, -0.0], [0.0, -0.0, 3.984795], [2.922, 2.922, 3.984795], [2.9539, -0.149109, 1.992398], [-0.0319, 2.772891, 1.992398], [2.8901, 0.149109, 5.977193], [0.0319, 3.071109, 5.977193]]}}], "superlattice": {"thicknesses_A": {"Ba₀.₅Sr₀.₅HfO₃": 22.7, "SrSnO₃": 25.9}, "atoms_held": [1, 3, 6, 8, 11, 14, 17, 20, 23, 26, 29, 31, 34, 36, 39, 42, 45, 48, 51, 53, 56, 59, 63, 66, 70, 73, 76, 79, 82, 85, 89, 92, 95, 98, 102, 105, 108, 111, 115, 118], "structure_before_relaxing_A": {"symbols": ["O", "O", "O", "O", "O", "O", "O", "O", "O", "O", "O", "O", "O", "O", "O", "O", "O", "O", "O", "O", "O", "O", "O", "O", "O", "O", "O", "O", "O", "O", "O", "O", "O", "Hf", "Hf", "Hf", "Hf", "Hf", "Hf", "Hf", "Hf", "Hf", "Hf", "Hf", "Ba", "Ba", "Ba", "Sr", "Sr", "Sr", "Ba", "Ba", "Sr", "Sr", "Sr", "O", "O", "O", "O", "O", "O", "O", "O", "O", "O", "O", "O", "O", "O", "O", "O", "O", "O", "O", "O", "O", "O", "O", "O", "O", "O", "O", "O", "O", "O", "O", "O", "O", "O", "O", "O", "O", "O", "O", "Sn", "Sn", "Sn", "Sn", "Sn", "Sn", "Sn", "Sn", "Sn", "Sn", "Sn", "Sn", "Sn", "Sr", "Sr", "Sr", "Sr", "Sr", "Sr", "Sr", "Sr", "Sr", "Sr", "Sr", "Sr", "Sr"], "cell": [[5.844, 0.0, 0.0], [0.0, 5.844, 0.0], [0.0, 0.0, 48.64102]], "positions": [[1.339058, 1.582951, 48.366716], [1.339058, 1.582951, 7.994732], [1.339058, 1.582951, 16.263768], [4.294497, 1.372496, 8.270704], [4.294497, 1.372496, 16.53974], [1.549503, 4.471504, 48.639352], [1.549503, 4.471504, 8.267368], [1.549503, 4.471504, 16.536404], [4.504942, 4.261049, 8.54334], [4.504942, 4.261049, 16.812376], [0.161336, 0.234651, 2.067259], [0.161336, 0.234651, 10.336295], [0.161336, 0.234651, 18.605331], [2.685296, 2.762743, 2.067259], [2.685296, 2.762743, 10.336295], [2.685296, 2.762743, 18.605331], [1.339058, 1.582951, 4.408822], [1.339058, 1.582951, 12.677858], [1.339058, 1.582951, 20.946894], [4.294497, 1.372496, 4.13285], [4.294497, 1.372496, 12.401886], [4.294497, 1.372496, 20.670922], [1.549503, 4.471504, 4.136186], [1.549503, 4.471504, 12.405222], [1.549503, 4.471504, 20.674258], [4.504942, 4.261049, 3.860214], [4.504942, 4.261049, 12.12925], [4.504942, 4.261049, 20.398286], [5.682664, 5.609349, 6.201777], [5.682664, 5.609349, 14.470813], [3.158704, 3.081257, 6.201777], [3.158704, 3.081257, 14.470813], [3.158704, 3.081257, 22.739849], [0.0, 0.0, -0.0], [0.0, 0.0, 8.269036], [0.0, 0.0, 16.538072], [2.922, 2.922, 8.269036], [2.922, 2.922, 16.538072], [0.0, 0.0, 4.134518], [0.0, 0.0, 12.403554], [0.0, 0.0, 20.67259], [2.922, 2.922, 4.134518], [2.922, 2.922, 12.403554], [2.922, 2.922, 20.67259], [2.949366, 5.816423, 2.067259], [2.949366, 5.816423, 10.336295], [2.949366, 5.816423, 18.605331], [0.038569, 2.882416, 2.067259], [0.038569, 2.882416, 10.336295], [0.038569, 2.882416, 18.605331], [2.894634, 0.027577, 6.201777], [2.894634, 0.027577, 14.470813], [5.805431, 2.961584, 6.201777], [5.805431, 2.961584, 14.470813], [5.805431, 2.961584, 22.739849], [1.310072, 1.609363, 24.4345], [1.310072, 1.609363, 32.404091], [1.310072, 1.609363, 40.373682], [4.232072, 1.312637, 25.029994], [4.232072, 1.312637, 32.999585], [4.232072, 1.312637, 40.969176], [4.232072, 1.312637, 0.297747], [1.611928, 4.531363, 24.4345], [1.611928, 4.531363, 32.404091], [1.611928, 4.531363, 40.373682], [4.533928, 4.234637, 25.029994], [4.533928, 4.234637, 32.999585], [4.533928, 4.234637, 40.969176], [4.533928, 4.234637, 0.297747], [0.427445, 0.092458, 26.724645], [0.427445, 0.092458, 34.694236], [0.427445, 0.092458, 42.663827], [2.494555, 3.014458, 26.724645], [2.494555, 3.014458, 34.694236], [2.494555, 3.014458, 42.663827], [1.310072, 1.609363, 29.01479], [1.310072, 1.609363, 36.984381], [1.310072, 1.609363, 44.953972], [4.232072, 1.312637, 28.419295], [4.232072, 1.312637, 36.388886], [4.232072, 1.312637, 44.358477], [1.611928, 4.531363, 29.01479], [1.611928, 4.531363, 36.984381], [1.611928, 4.531363, 44.953972], [4.533928, 4.234637, 28.419295], [4.533928, 4.234637, 36.388886], [4.533928, 4.234637, 44.358477], [5.416555, 5.751542, 22.739849], [5.416555, 5.751542, 30.70944], [5.416555, 5.751542, 38.679031], [5.416555, 5.751542, 46.648622], [3.349445, 2.829542, 30.70944], [3.349445, 2.829542, 38.679031], [3.349445, 2.829542, 46.648622], [0.0, 0.0, 24.732247], [0.0, 0.0, 32.701838], [0.0, 0.0, 40.671429], [2.922, 2.922, 24.732247], [2.922, 2.922, 32.701838], [2.922, 2.922, 40.671429], [2.922, 2.922, 0.0], [0.0, 0.0, 28.717042], [0.0, 0.0, 36.686633], [0.0, 0.0, 44.656224], [2.922, 2.922, 28.717042], [2.922, 2.922, 36.686633], [2.922, 2.922, 44.656224], [2.9539, 5.694891, 26.724645], [2.9539, 5.694891, 34.694236], [2.9539, 5.694891, 42.663827], [5.8121, 2.772891, 26.724645], [5.8121, 2.772891, 34.694236], [5.8121, 2.772891, 42.663827], [2.8901, 0.149109, 22.739849], [2.8901, 0.149109, 30.70944], [2.8901, 0.149109, 38.679031], [2.8901, 0.149109, 46.648622], [0.0319, 3.071109, 30.70944], [0.0319, 3.071109, 38.679031], [0.0319, 3.071109, 46.648622]]}, "structure_after_relaxing_A": {"symbols": ["O", "O", "O", "O", "O", "O", "O", "O", "O", "O", "O", "O", "O", "O", "O", "O", "O", "O", "O", "O", "O", "O", "O", "O", "O", "O", "O", "O", "O", "O", "O", "O", "O", "Hf", "Hf", "Hf", "Hf", "Hf", "Hf", "Hf", "Hf", "Hf", "Hf", "Hf", "Ba", "Ba", "Ba", "Sr", "Sr", "Sr", "Ba", "Ba", "Sr", "Sr", "Sr", "O", "O", "O", "O", "O", "O", "O", "O", "O", "O", "O", "O", "O", "O", "O", "O", "O", "O", "O", "O", "O", "O", "O", "O", "O", "O", "O", "O", "O", "O", "O", "O", "O", "O", "O", "O", "O", "O", "O", "Sn", "Sn", "Sn", "Sn", "Sn", "Sn", "Sn", "Sn", "Sn", "Sn", "Sn", "Sn", "Sn", "Sr", "Sr", "Sr", "Sr", "Sr", "Sr", "Sr", "Sr", "Sr", "Sr", "Sr", "Sr", "Sr"], "cell": [[5.844, 0.0, 0.0], [0.0, 5.844, 0.0], [0.0, 0.0, 48.64102]], "positions": [[1.408882, 1.54286, 48.391924], [1.339058, 1.582951, 7.994732], [1.34215, 1.574687, 16.273249], [4.294497, 1.372496, 8.270704], [4.305068, 1.383958, 16.597238], [1.573456, 4.474165, 48.45425], [1.549503, 4.471504, 8.267368], [1.543673, 4.465722, 16.483377], [4.504942, 4.261049, 8.54334], [4.495533, 4.263963, 16.808616], [0.228123, 0.137443, 2.078757], [0.161336, 0.234651, 10.336295], [0.219609, 0.167602, 18.612304], [2.606877, 2.858186, 2.063479], [2.685296, 2.762743, 10.336295], [2.62431, 2.846717, 18.617119], [1.343425, 1.56967, 4.399894], [1.339058, 1.582951, 12.677858], [1.347857, 1.598268, 20.946908], [4.305689, 1.386835, 4.057341], [4.294497, 1.372496, 12.401886], [4.276355, 1.346602, 20.537814], [1.533, 4.457157, 4.224069], [1.549503, 4.471504, 12.405222], [1.622077, 4.535828, 20.883599], [4.486791, 4.267894, 3.877133], [4.504942, 4.261049, 12.12925], [4.567913, 4.222882, 20.390831], [5.657592, 5.632773, 6.206476], [5.682664, 5.609349, 14.470813], [3.172899, 3.052734, 6.197062], [3.158704, 3.081257, 14.470813], [3.29981, 2.904565, 22.719967], [0.00791, 0.015518, 0.019978], [0.0, 0.0, 8.269036], [0.002094, -0.014811, 16.542335], [2.922, 2.922, 8.269036], [2.910037, 2.924521, 16.542206], [-0.001451, -0.012476, 4.139457], [0.0, 0.0, 12.403554], [0.004964, 0.017249, 20.684081], [2.90832, 2.925023, 4.133854], [2.922, 2.922, 12.403554], [2.943413, 2.936395, 20.681274], [2.941283, 5.809398, 2.060111], [2.949366, 5.816423, 10.336295], [2.949138, 5.807167, 18.619189], [-0.009426, 2.851922, 2.090877], [0.038569, 2.882416, 10.336295], [0.007993, 2.842031, 18.585908], [2.898116, 0.030391, 6.201436], [2.894634, 0.027577, 14.470813], [5.811208, 2.965843, 6.200072], [5.805431, 2.961584, 14.470813], [5.871452, 3.042566, 22.700183], [1.310357, 1.604726, 24.397373], [1.310072, 1.609363, 32.404091], [1.308674, 1.609278, 40.369413], [4.224388, 1.296924, 24.979896], [4.232072, 1.312637, 32.999585], [4.23081, 1.308891, 40.969709], [4.339363, 1.412493, 0.196549], [1.617065, 4.531576, 24.42657], [1.611928, 4.531363, 32.404091], [1.614135, 4.532285, 40.377167], [4.538851, 4.224237, 25.027299], [4.533928, 4.234637, 32.999585], [4.536211, 4.231088, 40.96993], [4.512665, 4.268965, 0.303381], [0.42494, 0.103562, 26.710851], [0.427445, 0.092458, 34.694236], [0.427387, 0.101609, 42.66256], [2.496686, 2.997448, 26.711455], [2.494555, 3.014458, 34.694236], [2.493196, 3.002382, 42.663949], [1.30793, 1.609711, 29.010847], [1.310072, 1.609363, 36.984381], [1.314269, 1.602386, 44.967982], [4.229434, 1.306185, 28.410058], [4.232072, 1.312637, 36.388886], [4.224406, 1.300747, 44.385226], [1.616395, 4.532524, 29.00033], [1.611928, 4.531363, 36.984381], [1.615238, 4.529087, 44.946398], [4.538191, 4.228445, 28.408136], [4.533928, 4.234637, 36.388886], [4.534378, 4.226095, 44.346168], [5.472322, 5.727641, 22.716692], [5.419531, 5.74901, 30.704593], [5.416555, 5.751542, 38.679031], [5.472214, 5.743636, 46.640286], [3.347476, 2.830337, 30.704907], [3.349445, 2.829542, 38.679031], [3.334644, 2.896694, 46.650317], [0.000692, -0.013967, 24.714602], [0.0, 0.0, 32.701838], [0.000236, -0.0009, 40.670392], [2.922941, 2.919471, 24.715449], [2.922, 2.922, 32.701838], [2.921664, 2.919725, 40.672021], [2.941087, 2.930965, 0.026023], [0.000767, -0.002327, 28.707696], [0.0, 0.0, 36.686633], [0.001719, -0.01306, 44.65134], [2.922792, 2.918421, 28.708068], [2.922, 2.922, 36.686633], [2.921039, 2.918638, 44.658699], [2.956107, 5.69028, 26.708925], [2.9539, 5.694891, 34.694236], [2.955284, 5.690701, 42.664746], [5.813133, 2.764178, 26.710026], [5.8121, 2.772891, 34.694236], [5.811557, 2.766864, 42.664874], [2.903013, 0.134641, 22.729484], [2.88915, 0.147936, 30.704269], [2.8901, 0.149109, 38.679031], [2.910227, 0.12293, 46.633499], [0.033035, 3.070482, 30.70541], [0.0319, 3.071109, 38.679031], [0.030137, 3.032082, 46.672287]]}}, "run_times": ["r²SCAN relaxation of a strained layer in the DFT code, 4 runs (20 atoms): 38 to 240 s each on 16 vCPUs (AMD EPYC).", "r²SCAN bands and permittivity of a strained layer in the DFT code, 2 runs (20 atoms): 68 to 123 s each on 16 vCPUs (AMD EPYC).", "r²SCAN, HSE06, dielectric-dependent hybrid and spin–orbit levels of a strained layer in the DFT code, 2 runs (20 atoms): 215 to 259 s each on 16 vCPUs (AMD EPYC).", "r²SCAN relaxation of the superlattice (120 atoms): 555 s on 16 vCPUs (AMD EPYC)."]}